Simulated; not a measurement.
{"formula": "LiZnN", "space_group": "F-43m", "property": "the gap in a hybrid made for molecules, with unscreened exchange at long range", "method": {"name": "a long-range corrected hybrid, starting from the crystal as relaxed in r²SCAN", "program": "dft", "settings": {"hybrid": "LC-wPBE"}, "run_in": "LC-ωPBE", "as_run": ["The DFT code calculated the crystal as relaxed in r²SCAN, with no atom moved, in LC-ωPBE, which has no exact exchange at short range and 100% at long range, on PBE."], "in_general": "CAM-B3LYP (Yanai et al., 2004) and LC-ωPBE (Vydrov and Scuseria, 2006) lack a crystal's screening. Spin–orbit coupling and zero-point motion are left out. Allowing for those, in our tests CAM-B3LYP's gaps were 1 to 3 eV too wide in semiconductors and main-group oxides, and LC-ωPBE's 4 to 5, reaching 5 and 7 with partly filled d shells. CAM-B3LYP was within about 1 eV in alkali halides and alkaline-earth fluorides. The DFT code gives the levels and the moments. Our own scripts find the band edges, taking levels between the k-mesh's points from a like hybrid of shorter range."}, "notes": ["The DFT code calculated the crystal as relaxed in r²SCAN, with no atom moved, in LC-ωPBE, which has no exact exchange at short range and 100% at long range, on PBE."], "values": {"band_gap_by_LC-ωPBE_in_eV": 6.95}, "structure": {"cell": {"a": 4.863}, "sites": [["Li", "4a", 0, 0, 0], ["Zn", "4b", 0.5, 0.5, 0.5], ["N", "4c", 0.25, 0.25, 0.25]], "relaxed_in": "r²SCAN", "starting_structure": "a measured one from the Crystallography Open Database"}, "notes_on_the_results": {"notes": ["Band gap (LC-ωPBE): 6.95 eV, direct, at Γ. r²SCAN's own gap is 1.05 eV, and direct."]}, "run_times": {"this_calculation": ["LC-ωPBE single point (3 atoms, 8×8×8 k-mesh): 6 s on 16 vCPUs (Intel Xeon)."]}}